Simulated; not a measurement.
{"formula": "Ru2Rh2Pt", "space_group": "P-3m1", "property": "electric field gradients and quadrupole couplings", "method": {"name": "r²SCAN", "program": "our DFT code", "known_error": "In our tests on 74 crystals, 83 quadrupole couplings of various elements lay typically 10% from the measured ones, and within 25% four times in five, though small ones can be far off."}, "notes": ["The gradients are for atoms at rest. Vzz is the tensor's principal value of largest size. A coupling is the size of eQVzz/h, for the isotope's tabulated quadrupole moment Q (Stone, IAEA, INDC(NDS)-0833, 2021). The gradients are calculated with harder PAW data than usual, which can change the gradients at elements other than Pt by about a tenth.", "Spin–orbit coupling is left out, which can move the gradients at and beside Pt. In our tests it moved some heavy elements' by next to nothing, and Bi's in Bi₂Se₃ by over half.", "The gradient at Pt is what is left of large parts that cancel. In our repeats of gradients over 0.3 × 10²¹ V/m² that passed our other checks, our DFT code's and VASP's sizes differed by over a quarter at 3 of 36 sites of Pd and 12 of 55 of Pt."], "caution": "Some of these results are doubtful; see the notes after them.", "structure": {"cell": {"a": 2.712, "c": 10.958}, "sites": [["Ru", "2d", "1/3", "2/3", 0.4051], ["Rh", "2d", "1/3", "2/3", 0.7883], ["Pt", "1a", 0, 0, 0]], "relaxed_in": "r²SCAN", "starting_structure": "a calculated one from the Alexandria database"}, "values": {"sites": {"Ru": {"Vzz_1e21_V_per_m2": -0.43, "asymmetry": 0.0, "isotope": "101Ru", "quadrupole_coupling_size_MHz": 4.74, "highest_NQR_line_MHz": 1.42}, "Rh": {"Vzz_1e21_V_per_m2": 2.42, "asymmetry": 0.0}}}, "ground_state": {"method": "r²SCAN", "program": "our DFT code", "energy_above_hull_meV_per_atom": 0, "magnetic_order": "none"}, "notes_on_the_results": {"notes": ["At Pt, a coarser mesh of k-points changes the gradient by 14%.", "By Löwdin's projections, Pt's d orbitals hold 8.92 electrons, and dxy + dx²−y² − (dxz + dyz)/2 − dz² is −0.12, with z along the axis of Vzz. These counts move charge from anions to cations, so they compare only between sites with like neighbours, and to about 0.03 electron. A positive imbalance makes Vzz more positive, but uneven p orbitals, which aren't counted, often outweigh it.", "At Ru and Rh, a coarser mesh of k-points may change the gradient by up to a quarter, or by 0.04 × 10²¹ V/m² where it is small."]}, "run_times": {"this_property": ["Our DFT code, r²SCAN single point with electric field gradients (5 atoms, 7,200 k-points, 800 eV cutoff): 30 s on 16 vCPUs (AMD EPYC).", "Our DFT code, r²SCAN single point with electric field gradients (5 atoms, 3,174 k-points, 800 eV cutoff): 37 s on 4 vCPUs (AMD EPYC).", "Our DFT code, r²SCAN single point (5 atoms, 1,620 k-points): 16 s on 4 vCPUs (AMD EPYC).", "Together these used 12 vCPU-minutes."]}}